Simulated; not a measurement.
{"formula": "Ca4Ni2CuC5", "space_group": "C2/m", "property": "plasma frequency and Fermi velocity", "method": {"name": "r²SCAN", "program": "The DFT code and BoltzTraP2 26.3.1", "known_error": "In our tests on 28 metals, its plasma frequencies missed the measured ones by 13% in the median and were mostly too high, most of all in the magnets Fe and FeSn, at 1.7 and 2.6 times the measured."}, "notes": ["BoltzTraP2 interpolated the bands from 313 irreducible k-points. The sums over the Fermi surface are at 300 K, without spin–orbit coupling. The plasma frequency is Drude's, unscreened. All electrons are taken to have one mean free path λ, which isn't calculated. Correlations that make electrons heavier are left out."], "values": {"plasma_frequency_eV": 2.33, "rms_fermi_velocity_1e5_m_per_s": 4.32, "resistivity_times_mean_free_path_1e-16_ohm_m2": 41.3, "lowest_plasma_frequency_eV": 1.63, "highest_plasma_frequency_eV": 2.99, "resistivity_times_mean_free_path_along_best_axis_1e-16_ohm_m2": 27.7, "resistivity_times_mean_free_path_along_worst_axis_1e-16_ohm_m2": 75.8}, "structure": {"cell": {"a": 11.11, "b": 3.821, "c": 9.702, "beta": 113.03}, "sites": [["Ca", "4i", 0.1011, 0, 0.3989], ["Ca", "4i", 0.2532, 0, 0.835], ["Ni", "4i", 0.4575, 0, 0.1623], ["Cu", "2a", 0, 0, 0], ["C", "2b", 0, 0.5, 0], ["C", "4i", 0.3259, 0, 0.3876], ["C", "4i", 0.3966, 0, 0.3086]], "relaxed_in": "r²SCAN", "starting_structure": "a calculated one, made by putting other elements into a structure from the Materials Project or the Crystallography Open Database and relaxing it with the learned potential PET-OMat"}, "ground_state": {"method": "r²SCAN", "program": "dft", "energy_above_hull_meV_per_atom": 24, "magnetic_order": "none"}, "notes_on_the_results": {"notes": ["The plasma frequency is 2.99 eV at 11° from c, 2.17 along b and 1.63 at 11° from the normal to the bc plane, with a root mean square of 2.33. On their own k-mesh, these sums have 0.18 states per eV and atom at the Fermi level.", "The resistivity times λ is 27.7 × 10⁻¹⁶ Ω m² at 14° from c, 42.9 along b and 75.8 at 14° from the normal to the bc plane, with a harmonic mean of 41.3."]}, "run_times": {"this_property": ["r²SCAN single point with band energies, 3 runs (12 atoms, 240 k-points): from 11 s (bands at 112 k-points) to 24 s (bands at 313 k-points) on 16 vCPUs (AMD EPYC), summing to 55 s.", "BoltzTraP2, band interpolation and Boltzmann transport, 2 runs (12 atoms, 3 bands): 3 s (112 irreducible k-points) and 3 s (313 irreducible k-points) on 4 vCPUs (AMD EPYC).", "Together these used 15 vCPU-minutes."]}}